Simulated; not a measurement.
{"formula": "Sr2Ca2In2N", "space_group": "I4_1/amd", "property": "relaxed structure and formation energy", "method": {"name": "r²SCAN", "program": "dft", "known_error": "On alloys and other crystals with few anions or none in our tests, it missed measured formation enthalpies by 0.05 eV per atom and volumes by 1.5% on average. Its competing phases and elements may have used any of our builds. Put on one zero, their energies agreed within 0.13 meV per atom in nine of ten, but about one magnetic run in fifty ended in another state."}, "notes": ["A learned potential took the relaxation's first steps, and DFT finished it. No distortion of lower symmetry was looked for, except any that an order of spins or orbitals brings, so the crystal may be unstable against one.", "The hull is built from a list of measured and predicted phases of these elements, in the same method. Most of those were relaxed by a learned potential and then loosely by DFT, which in a few left the potential's cell as it was.", "The states at the Fermi level are averaged over about 0.1 eV.", "The formation energy is relative to fcc Sr (ferromagnetic in r²SCAN, unlike the real metal; the moments lower that metal by about 8 meV per Sr atom), fcc Ca, tetragonal In and N₂ molecules.", "Our list of phases has no other structure of this formula, so none was compared."], "structure": {"origin_choice": 2, "cell": {"a": 4.977, "c": 31.028}, "sites": [["Sr", "8e", 0, 0.25, 0.7938], ["Ca", "8e", 0, 0.25, 0.1227], ["In", "8e", 0, 0.25, 0.2851], ["N", "4a", 0, 0.75, 0.125]], "relaxed_in": "r²SCAN", "before_relaxation": {"source": "a calculated one from the Open Quantum Materials Database", "space_group": "I4_1/amd", "origin_choice": 2, "cell": {"a": 4.998, "c": 31.054}, "sites": [["Sr", "8e", 0, 0.25, 0.7937], ["Ca", "8e", 0, 0.25, 0.1228], ["In", "8e", 0, 0.25, 0.2857], ["N", "4a", 0, 0.75, 0.125]]}}, "values": {"formation_energy_eV_per_atom": -0.697, "energy_above_hull_meV_per_atom": 25, "cohesive_energy_eV_per_atom": 3.17, "band_gap_eV": 0.0, "states_at_fermi_level_per_eV_per_atom": 0.42, "unenhanced_sommerfeld_coefficient_mJ_per_K2_per_mol_of_atoms": 0.99, "density_g_per_cm3": 4.31, "volume_Å3_per_atom": 27.45, "magnetic_order": "none", "dimensions_of_bonding": 3, "is_polar": false, "nearest_neighbours_Å": {"Ca–N": 2.49, "Sr–N": 2.52, "In–In": 3.31}, "neighbours": {"Sr": "1 N at 2.52 Å, 4 Ca (2 at 3.49 and 2 at 3.59 Å) and 6 In (2 at 3.49 and 4 at 3.53 Å)", "Ca": "2 N at 2.49 Å (177° apart), 4 Sr (2 at 3.49 and 2 at 3.59 Å), 4 Ca at 3.52 Å and 4 In (2 at 3.68 and 2 at 3.79 Å)", "In": "2 In at 3.31 Å, 6 Sr (2 at 3.49 and 4 at 3.53 Å) and 4 Ca (2 at 3.68 and 2 at 3.79 Å) [cuboctahedron]", "N": "4 Ca at 2.49 Å and 2 Sr at 2.52 Å [NCa₄Sr₂ octahedron]"}, "shortest_distances_of_other_pairs_Å": {"Sr–Sr": 3.68}, "lowest_mixture_of_other_formulas": [{"formula": "Ca4In2N", "space_group": "I4_1/amd", "share_of_atoms": 0.5, "formation_energy_eV_per_atom": -0.797, "structure_is_from": "the Materials Project"}, {"formula": "Sr4In2N", "space_group": "I4_1/amd", "share_of_atoms": 0.5, "formation_energy_eV_per_atom": -0.646, "structure_is_from": "the Materials Project"}], "energy_above_that_mixture_meV_per_atom": 25}, "notes_on_the_results": {"notes": ["No lower state came from starting with parallel or opposed spins. The first, coarse run had moments, which died in the relaxation."]}, "run_times": {"relaxation_and_ground_state": ["The learned potential PET-MAD, first guess at the structure, which DFT may not use (14 atoms): 17 s on 4 vCPUs (AMD EPYC).", "r²SCAN single point, 8 runs (14 atoms): from 11 s (100 k-points, light settings) to 90 s (100 k-points, spin-polarised, light settings) on 4 vCPUs (Intel Xeon), summing to 5.2 min.", "r²SCAN single point, 3 runs (spin-polarised, light settings): from 17 s (14 atoms, 100 k-points) to 52 s (28 atoms, 64 k-points) on 16 vCPUs (Intel Xeon), summing to 1.7 min.", "r²SCAN relaxation, 2 runs (14 atoms, 128 k-points, spin-polarised, 4 steps): 23 to 29 s each on 16 vCPUs (Intel Xeon).", "r²SCAN single point with band energies (14 atoms, 128 k-points, bands at 91 k-points): 17 s on 16 vCPUs (Intel Xeon).", "Together these used 68 vCPU-minutes."]}}